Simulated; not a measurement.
{"material": "amorphous SiO₂/largely crystalline HfO₂ with an oxide layer of 50% Gd and 50% Sm, at 3.6×10¹⁴ cations/cm²", "family": "thinner and thicker dipole layers between amorphous silica and largely crystalline hafnia", "design": {"dopant": "Sm", "codopant": "Gd", "share": 50, "cations": 4}, "added_cations_1e14_per_cm2": {"Gd": 1.81, "Sm": 1.81}, "method": "Learned potentials made this structure. NEP89 quenched the two films, and PET-MAD relaxed them, and then, with every mass set to 25 u, melted the middle of the stack at 5000 K, held it at 3200 K for 4.5 ps, cooled it to 1400 K in 9 ps and then to 100 K, and relaxed it. r²SCAN in VASP at 420 eV (PAW, Γ point, dipole correction) then relaxed it for up to 12 steps, towards 0.12 eV/Å. Atoms tagged 0 stayed where the potentials put them, and those tagged 2 moved as one body. A threshold shift is the vacuum step of a blank, which is the same stack with a layer of HfO₂, less this stack's. The learned potential is poor for open 4f shells, so it melted Y in place of Gd, and only the DFT relaxation tells the two apart. There Gd is trivalent, with its 4f electrons held in the core, so their levels are left out of the gap. The learned potential is poor for open 4f shells, so it melted Y in place of Sm, and only the DFT relaxation tells the two apart. There Sm is trivalent, with its 4f electrons held in the core, so their levels are left out of the gap. Our DFT code has no PAW file of Eu, Gd or Yb with 4f in the core, so VASP calculated these cells. The undoped ones are our DFT code's. The blank's layer has as many cations as this one. What HSE06 adds to the blank is taken from a blank with eight. No cell was tested for whether bonds still join the silica to the hafnia.", "check_against_measurements": "At this dose the method failed its check. With La, Al and Y, mean shifts from the blank were 0.165 V off, where predicting no shift gives 0.166, though the three came out in the measured order. From the stack with no layer, which wasn't the check's zero, they were 0.05 V off. The measured values were interpolated or scaled from other doses, and the other elements and quantities are unchecked at this one. Measured with Gd alone, in other stacks: about −0.35 V from a cap of unknown dose, though +0.11 V without the gate's silicon overlayer (Caraveo-Frescas et al., Applied Physics Letters, 2012). No measured shift was compared for Sm.", "limits": "There is no silicon channel, gate metal or fixed charge, and the layer was put at the interface by hand. The potentials have no explicit long-range electrostatics. PET-MAD's energies favour large dipoles more than r²SCAN's do, so it probably exaggerates differences between layers. The slab's free faces can set its gap. The melt's height is fixed by an assumed volume for each oxide, which the added thickness mostly repeats.", "note": "This is one small glass. Its step scatters from glass to glass by 0.6 to 1.2 V, depending on the layer, so only the mean of many is a prediction. A state's shares are of its weight inside VASP's PAW spheres, and another division would give other shares.", "caution": "Some of these results are doubtful; see the notes after them.", "zero_of_the_shifts": "The blank only adds HfO₂ to HfO₂, which should shift nothing, yet its vacuum step lies 0.21 ± 0.05 V from that of the stack with no layer, for an unknown cause. So the zero of these shifts is unsure by about that much, and those from the blank were mostly more negative than the measured ones.", "threshold_shift_of_all_cells_V": {"mean": -0.301, "standard_error": 0.076, "cells": 128, "mean_from_the_stack_with_no_layer": -0.088}, "r2SCAN": {"vacuum_step_hafnia_less_silica_eV": -1.088, "slab_gap_eV": 4.549, "highest_filled_state_shares": {"Si": 0.0, "O": 0.95, "Hf": 0.05, "Sm": 0.0, "Gd": 0.0}, "lowest_empty_state_shares": {"Si": 0.0, "O": 0.16, "Hf": 0.79, "Sm": 0.03, "Gd": 0.02}, "threshold_shift_V": -0.172, "largest_force_left_eV_per_angstrom": 0.068, "dopants": {"Gd": {"effective_coordination_number": 4.96, "oxygen_bond_angstrom": 2.28, "share_of_its_oxygens_on_Si": 0.56, "share_of_its_oxygens_on_Hf": 0.67}, "Sm": {"effective_coordination_number": 5.92, "oxygen_bond_angstrom": 2.347, "share_of_its_oxygens_on_Si": 0.25, "share_of_its_oxygens_on_Hf": 0.83}}, "Si_O_Si_bridges": 44, "oxygens_on_one_Si": 8, "O_O_bonds": 0}, "structure_from_the_learned_potentials": {"cell_angstrom": [10.5, 10.5, 28.0], "elements": "Si O Si O O O O O O Si O O O O Si Si O Si O Si O O O O Si O Si Si O O Si O O Si Si Si O O O Si O Si O O O Si Si Si Si O O O O O O O O O O O Si Si O O Si O O Si O O O O O O O Hf Hf O O Hf O O O Hf O O Hf O Hf O O Hf O Hf O O Hf Hf O O Hf O O Hf O O O O Hf Hf Hf O O O O O Hf O Hf O O O O O O O O Hf Hf O O O Hf Hf Hf O O O O O O Hf Hf O Sm O Gd O O O O Sm Gd O", "tags": "0001010000110101000111100111100111110110010100100001100100011101111000111121211111212121212121111122121121212222111221222221121112212212122212221111111111", "positions_angstrom": [[9.522, 5.212, 6.495], [1.116, 10.161, 7.705], [8.882, 2.516, 6.488], [2.922, 10.337, 13.816], [2.77, 6.05, 5.662], [8.211, 3.136, 12.506], [8.828, 3.955, 5.711], [6.67, 3.954, 9.061], [2.35, 8.626, 5.78], [1.227, 9.735, 6.116], [0.67, 7.57, 13.432], [9.663, 5.493, 12.514], [7.623, 1.512, 6.221], [4.264, 8.404, 10.026], [9.323, 7.994, 6.435], [3.362, 4.412, 9.248], [2.025, 3.406, 5.4], [4.542, 7.228, 8.946], [2.175, 1.933, 7.451], [1.916, 0.236, 12.57], [8.377, 1.123, 10.736], [0.837, 1.726, 9.716], [2.297, 1.722, 11.917], [5.944, 7.46, 8.127], [6.15, 8.318, 6.747], [6.602, 8.788, 13.945], [10.245, 7.002, 12.244], [9.705, 7.81, 9.557], [3.03, 0.268, 9.306], [8.635, 5.38, 7.862], [1.447, 2.0, 5.993], [8.252, 7.164, 10.043], [6.124, 2.368, 10.982], [7.566, 7.878, 11.359], [9.383, 4.07, 11.789], [1.438, 2.68, 10.924], [1.71, 0.561, 5.273], [4.239, 3.089, 9.43], [6.397, 7.05, 12.116], [3.375, 7.465, 6.231], [9.518, 6.581, 5.652], [7.391, 1.86, 11.815], [7.717, 8.217, 6.327], [4.232, 5.761, 9.606], [3.365, 7.484, 7.856], [2.111, 4.739, 6.376], [3.555, 9.801, 10.521], [8.258, 4.146, 8.838], [6.875, 0.624, 7.387], [3.033, 4.495, 7.672], [9.944, 7.774, 7.941], [7.204, 9.355, 10.738], [0.232, 3.222, 11.834], [5.924, 9.937, 6.839], [8.842, 2.826, 8.086], [9.678, 9.402, 9.936], [4.935, 7.755, 5.776], [0.576, 4.932, 6.875], [10.242, 9.147, 5.746], [2.194, 9.59, 11.415], [8.306, 10.249, 9.873], [5.763, 2.692, 9.457], [5.98, 1.523, 8.379], [0.227, 7.131, 10.659], [5.768, 7.388, 13.668], [8.958, 4.328, 10.263], [8.888, 8.006, 12.398], [1.67, 0.915, 8.603], [10.326, 1.927, 6.116], [8.086, 10.448, 8.232], [2.129, 4.027, 10.26], [4.631, 10.454, 11.542], [4.875, 9.015, 18.764], [8.468, 1.205, 19.068], [1.487, 4.719, 22.723], [1.568, 10.494, 17.269], [8.492, 6.164, 21.193], [8.463, 0.388, 15.362], [3.098, 4.048, 16.924], [10.277, 7.658, 18.635], [10.265, 3.917, 17.018], [6.731, 1.334, 17.184], [6.735, 2.328, 20.717], [10.277, 2.511, 18.607], [1.48, 2.275, 22.66], [6.973, 6.47, 17.125], [3.236, 3.571, 22.299], [5.059, 3.769, 18.549], [6.737, 3.578, 22.303], [8.556, 6.4, 19.098], [4.99, 9.97, 22.719], [3.284, 2.679, 18.55], [10.234, 7.571, 20.702], [3.254, 7.808, 18.443], [5.251, 0.642, 15.229], [8.741, 8.895, 18.44], [8.36, 0.048, 17.356], [4.953, 0.016, 17.285], [6.74, 10.298, 20.906], [8.493, 9.976, 22.717], [6.711, 2.702, 18.649], [3.24, 5.042, 20.907], [3.322, 9.237, 16.76], [6.67, 7.838, 18.531], [10.236, 10.297, 20.896], [7.056, 3.856, 16.598], [3.235, 2.321, 20.712], [0.71, 9.382, 15.746], [4.99, 0.912, 21.197], [10.24, 8.825, 22.285], [1.488, 0.909, 21.185], [10.229, 2.325, 20.706], [1.402, 8.933, 18.547], [1.494, 1.188, 19.062], [1.549, 6.392, 19.036], [8.488, 2.283, 22.669], [4.99, 6.16, 21.196], [6.805, 1.026, 13.059], [3.241, 8.823, 22.29], [6.75, 7.576, 20.711], [3.244, 7.569, 20.707], [3.242, 10.294, 20.899], [4.984, 4.722, 22.727], [3.189, 1.256, 17.117], [6.673, 9.315, 17.115], [1.489, 7.528, 22.655], [4.982, 1.234, 19.027], [1.461, 5.1, 17.41], [8.54, 5.139, 17.414], [8.5, 7.532, 22.668], [6.739, 5.049, 20.914], [5.606, 6.149, 14.662], [8.488, 0.916, 21.191], [1.489, 6.156, 21.189], [5.07, 10.14, 13.467], [4.983, 2.278, 22.673], [1.49, 3.71, 18.896], [4.995, 7.529, 22.666], [8.489, 4.726, 22.724], [10.239, 5.043, 20.903], [4.91, 6.52, 18.802], [6.745, 8.826, 22.295], [10.235, 3.572, 22.295], [1.491, 9.97, 22.71], [5.074, 5.307, 16.744], [10.224, 6.44, 17.038], [9.654, 9.484, 14.146], [8.477, 3.74, 18.862], [0.379, 0.194, 13.024], [2.838, 6.675, 16.711], [4.283, 8.143, 13.57], [7.01, 1.953, 15.088], [2.414, 8.242, 14.848], [10.264, 1.0, 17.227]]}, "structure_after_r2SCAN": {"cell_angstrom": [10.5, 10.5, 28.0], "elements": "Si O Si O O O O O O Si O O O O Si Si O Si O Si O O O O Si O Si Si O O Si O O Si Si Si O O O Si O Si O O O Si Si Si Si O O O O O O O O O O O Si Si O O Si O O Si O O O O O O O Hf Hf O O Hf O O O Hf O O Hf O Hf O O Hf O Hf O O Hf Hf O O Hf O O Hf O O O O Hf Hf Hf O O O O O Hf O Hf O O O O O O O O Hf Hf O O O Hf Hf Hf O O O O O O Hf Hf O Sm O Gd O O O O Sm Gd O", "tags": "0001010000110101000111100111100111110110010100100001100100011101111000111121211111212121212121111122121121212222111221222221121112212212122212221111111111", "positions_angstrom": [[9.522, 5.212, 6.495], [1.116, 10.161, 7.705], [8.882, 2.516, 6.488], [3.018, 10.488, 13.729], [2.77, 6.05, 5.662], [8.221, 3.159, 12.479], [8.828, 3.955, 5.711], [6.67, 3.954, 9.061], [2.35, 8.626, 5.78], [1.227, 9.735, 6.116], [0.683, 7.608, 13.391], [9.67, 5.517, 12.521], [7.623, 1.512, 6.221], [4.287, 8.425, 10.002], [9.323, 7.994, 6.435], [3.358, 4.428, 9.243], [2.025, 3.406, 5.4], [4.542, 7.228, 8.946], [2.175, 1.933, 7.451], [1.986, 0.32, 12.499], [8.488, 1.216, 10.625], [0.828, 1.74, 9.699], [2.351, 1.798, 11.839], [5.944, 7.46, 8.127], [6.15, 8.318, 6.747], [6.688, 8.858, 13.788], [10.256, 7.027, 12.222], [9.756, 7.842, 9.544], [3.047, 0.282, 9.268], [8.635, 5.38, 7.862], [1.447, 2.0, 5.993], [8.283, 7.232, 9.969], [6.161, 2.384, 10.957], [7.602, 7.951, 11.268], [9.401, 4.106, 11.777], [1.43, 2.72, 10.882], [1.71, 0.561, 5.273], [4.229, 3.103, 9.442], [6.379, 7.141, 11.918], [3.375, 7.465, 6.231], [9.518, 6.581, 5.652], [7.467, 1.866, 11.708], [7.717, 8.217, 6.327], [4.226, 5.77, 9.61], [3.365, 7.484, 7.856], [2.111, 4.739, 6.376], [3.609, 9.834, 10.479], [8.258, 4.146, 8.838], [6.875, 0.624, 7.387], [3.033, 4.495, 7.672], [9.944, 7.774, 7.941], [7.286, 9.45, 10.699], [0.238, 3.244, 11.823], [5.924, 9.937, 6.839], [8.842, 2.826, 8.086], [9.765, 9.442, 9.915], [4.935, 7.755, 5.776], [0.576, 4.932, 6.875], [10.242, 9.147, 5.746], [2.265, 9.628, 11.393], [8.4, 10.3, 9.834], [5.75, 2.698, 9.443], [5.98, 1.523, 8.379], [0.253, 7.125, 10.64], [5.818, 7.485, 13.47], [8.961, 4.353, 10.259], [8.9, 8.018, 12.336], [1.67, 0.915, 8.603], [10.326, 1.927, 6.116], [8.086, 10.448, 8.232], [2.097, 4.07, 10.22], [4.701, 10.527, 11.447], [5.057, 9.364, 18.496], [8.629, 1.619, 18.781], [1.664, 5.125, 22.414], [1.714, 10.833, 17.028], [8.67, 6.57, 20.884], [8.613, 0.727, 15.144], [3.191, 4.331, 16.657], [10.469, 8.055, 18.335], [10.42, 4.278, 16.752], [6.871, 1.686, 16.926], [6.912, 2.735, 20.408], [10.433, 2.898, 18.32], [1.658, 2.682, 22.351], [7.182, 6.871, 16.822], [3.413, 3.978, 21.99], [5.195, 4.09, 18.304], [6.914, 3.984, 21.994], [8.738, 6.803, 18.8], [5.167, 10.376, 22.41], [3.422, 3.006, 18.266], [10.411, 7.977, 20.393], [3.431, 8.178, 18.208], [5.365, 0.878, 15.006], [8.93, 9.279, 18.161], [8.516, 0.434, 17.122], [5.103, 0.352, 17.051], [6.917, 10.704, 20.597], [8.67, 10.382, 22.408], [6.89, 3.09, 18.355], [3.417, 5.448, 20.598], [3.454, 9.557, 16.548], [6.87, 8.203, 18.244], [10.414, 10.704, 20.587], [7.243, 4.209, 16.419], [3.412, 2.727, 20.403], [0.738, 9.592, 15.66], [5.168, 1.319, 20.888], [10.417, 9.231, 21.976], [1.665, 1.316, 20.876], [10.406, 2.731, 20.397], [1.591, 9.312, 18.342], [1.674, 1.571, 18.766], [1.707, 6.77, 18.755], [8.666, 2.689, 22.36], [5.168, 6.567, 20.887], [6.945, 0.958, 12.906], [3.419, 9.23, 21.981], [6.928, 7.983, 20.402], [3.421, 7.976, 20.398], [3.419, 10.7, 20.59], [5.161, 5.128, 22.418], [3.344, 1.571, 16.848], [6.852, 9.691, 16.872], [1.667, 7.934, 22.346], [5.142, 1.591, 18.747], [1.609, 5.434, 17.165], [8.717, 5.523, 17.159], [8.677, 7.939, 22.359], [6.916, 5.455, 20.605], [5.732, 6.191, 14.377], [8.665, 1.323, 20.882], [1.666, 6.562, 20.88], [5.176, 10.246, 13.361], [5.16, 2.685, 22.364], [1.636, 4.08, 18.642], [5.172, 7.935, 22.357], [8.666, 5.133, 22.415], [10.416, 5.449, 20.594], [5.107, 6.898, 18.566], [6.922, 9.232, 21.986], [10.413, 3.979, 21.986], [1.668, 10.376, 22.401], [5.194, 5.621, 16.52], [10.41, 6.799, 16.766], [9.629, 9.605, 14.061], [8.657, 4.139, 18.607], [0.441, 0.245, 12.912], [3.013, 6.983, 16.497], [4.356, 8.268, 13.456], [7.126, 2.321, 14.794], [2.45, 8.401, 14.717], [10.43, 1.365, 16.978]]}, "notes_on_the_results": {"known_limit": "Where our DFT code holds a lanthanide's 4f shell in the core, it uses pslibrary's PAW files with an added f projector. That projector was set by agreement with VASP, so a repeat in VASP isn't wholly independent. "}, "run_times": ["melt and quench of 2 cells with the learned potential PET-MAD, 64 runs (154 atoms): 2,703 to 4,880 s each on 4 vCPUs (AMD EPYC).", "r²SCAN relaxation in VASP, 128 runs (154 atoms): 825 to 3,685 s each on 16 vCPUs (AMD EPYC, Intel Xeon).", "HSE06 single point in VASP, 4 runs (154 atoms): 1,452 to 1,565 s each on 16 vCPUs (AMD EPYC)."]}